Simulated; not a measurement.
{"property": "hyperfine couplings of a paramagnetic defect, as ESR and ENDOR would see them", "host": "monoclinic ZrO₂", "formula": "ZrO2", "defect": "Ca on a site of Zr", "symbol": "Ca_Zr", "charge": -1, "spin_S": "1/2", "method": "Every coupling is calculated by DFT, and not measured, in the plane-wave PAW program VASP 6.6.1 (a patched build), with the tensors as in Szász, Hornos, Marsman and Gali (Phys. Rev. B 88, 075202). Each is under its method's name: the screened hybrid HSE06; DD-PBE0, an unscreened hybrid with a share of 1/ε∞ = 0.206 of exact exchange (with ε∞ from r²SCAN in our DFT code); the meta-GGA r²SCAN; or the GGA PBEsol. With less exact exchange a trapped carrier tends to spread further. The cell has 144 sites, on r²SCAN's lattice from our DFT code, with the Γ point alone, a cutoff of 400 eV and the PAW files Ca_sv_GW, O and Zr_sv_GW. The starting structure and the spin came from an earlier search over sites, shapes and spins, in r²SCAN and HSE06 in our DFT code. HSE06 relaxed it at that spin, aiming at forces under 0.05 eV/Å. Each method was then made self-consistent at that one structure and spin, from HSE06's orbitals. The contact term includes VASP's perturbative term for the core's polarisation at O, which VASP finds with a GGA's potential in every method. It leaves out the frozen core's polarisation at Ca and Zr. The calculation is scalar-relativistic, with no spin–orbit coupling, and so has no g shift and no orbital term. It has no vibrations either. Nuclear spins, moments and abundances are from EasySpin's table, after Stone (IAEA INDC(NDS)-0658 and 0650).", "lab_check": "For nuclei other than transition-metal guests' own, the method passed its check against 73 measured couplings of 45 centres: HSE06's median error in a coupling's size was 7%, with 65 within 30%. DD-PBE0's was 7%, r²SCAN's 10% and PBEsol's 19%. HSE06's median error in 16 measured quadrupole couplings' sizes was 8%, and 58 of 71 centres had the point group of their source's model. Signs weren't checked, and many of the measured values were read from abstracts or from others' tables. Another 8 measured centres have no finished calculation.", "known_error": "In tests in HSE06 on a few centres, the largest coupling of the atom with the most spin changed by up to 7% in a cell twice as large (5 centres, in SiC, AlN, Si₃N₄ and HfO₂), by up to 3% with a higher cutoff and finer grids (9 centres), and by under 1% when relaxed further (10). In the first two of those tests, weaker couplings changed by up to 11% and 6%. All of those were at the Γ point. For five more centres in smaller cells of InGaZnO₄, In₂O₃ and ZnO, three of them at a mean-value point, the higher cutoff and finer grids changed none by over 4%. In narrower gaps the spin reaches further, and the errors are larger: for Se⁺ in Si, in PBEsol, 512 sites on a mesh changed the nearest Si's coupling by about 20%, and a weaker one by over a factor of two. Each PAW file was tested on a few small radicals or free ions, against all-electron X2C in PySCF in the same functional, with the coupling's operator by our own code. Each isotope below has VASP's error in a for the worst test with s-like spin, and for the worst with pure p or d spin, whose a comes from polarisation alone, where there was such a test. Those errors are percentages of the all-electron HSE06 value, and a positive one lies on the side away from zero. With p or d spin, much of r²SCAN's and PBEsol's difference from HSE06 in a is this error in the core's treatment, so b and the atoms' spins compare the functionals more fairly. The field gradients weren't tested in that way. Quadrupole couplings of B, Zn, Ga, Ge and In may be somewhat off. Searching 61 defects again, with three times the random moves, found a lower state at 7 of their 183 stable charges (4%).", "definitions": "Couplings are for H = S·A·I, with the state's whole spin S, and include the sign of the isotope's magnetic moment. The isotropic part a is the contact term. The axial part b is half of the dipolar principal value of largest size, so an axial tensor has a + 2b along its axis and a − b across it. At g = 2, 28.0 MHz splits a line by 1 mT. Vzz is the electric field gradient's principal value of largest size, and η is |Vxx − Vyy|/|Vzz|. In the methods other than HSE06, b and Vzz are from the principal values whose axes lie nearest to HSE06's. An atom's spin is the net spin, in electrons, of all the space that is nearer to it than to any other atom, so a vacancy's is shared among its neighbours. The parts by angular momentum are those within its PAW sphere, which misses much of a diffuse orbital and can take in some of a neighbour's. Places are in Å from the defect's middle. They and the axes are in the Cartesian frame of the primitive cell below. A small v is a vacancy.", "notes": ["In the search this charge was never the lowest, at any Fermi level in the gap, so it would be seen only out of equilibrium, as after light or irradiation.", "A small a of Zr is rough, and wasn't used in finding the point group. The couplings were calculated with VASP's fine grid doubled. "], "structure_in_HSE06": {"in_words": "One Ca lies on a 7-fold site of Zr, with 7 O at 2.21 to 2.42 Å.", "atoms_as_element_x_y_z_spin": ["Ca 0.00 0.00 0.00 0.00", "O 1.93 1.02 0.32 0.01", "O -0.72 1.49 -1.54 0.00", "O 1.35 -1.66 -0.79 0.86", "O -1.17 1.56 1.25 0.00", "O 0.88 -0.86 1.96 0.01", "O -1.63 -1.30 1.05 0.00", "O -1.11 -1.24 -1.76 0.00"]}, "spin_on_all_atoms_by_element": {"HSE06": {"Ca": 0.0, "O": 1.03, "Zr": -0.03}, "DD-PBE0": {"Ca": 0.0, "O": 1.04, "Zr": -0.03}, "r²SCAN": {"Ca": 0.0, "O": 1.04, "Zr": -0.04}, "PBEsol": {"Ca": 0.0, "O": 1.05, "Zr": -0.04}}, "isotopes": {"⁴³Ca": {"I": "7/2", "γ/2π_MHz/T": -2.869, "Q_barn": -0.0408, "natural_abundance_percent": 0.135, "tests_on_radicals": {"with s-like spin": {"all_electron_a_in_HSE06_MHz": -299, "VASP's_error_percent": {"HSE06": 2, "r²SCAN": 3, "PBEsol": 3}}, "VASP's_error_in_b_in_HSE06_percent": -3}}, "¹⁷O": {"I": "5/2", "γ/2π_MHz/T": -5.774, "Q_barn": -0.0256, "natural_abundance_percent": 0.038, "tests_on_radicals": {"with s-like spin": {"all_electron_a_in_HSE06_MHz": -275, "VASP's_error_percent": {"HSE06": 3, "r²SCAN": 15, "PBEsol": 6}}, "with pure p spin": {"all_electron_a_in_HSE06_MHz": -58.8, "VASP's_error_percent": {"HSE06": 5, "r²SCAN": 69, "PBEsol": 19}}, "VASP's_error_in_b_in_HSE06_percent": 2}}, "⁹¹Zr": {"I": "5/2", "γ/2π_MHz/T": -3.975, "Q_barn": -0.176, "natural_abundance_percent": 11.22, "tests_on_radicals": {"with pure d spin": {"all_electron_a_in_HSE06_MHz": 241, "VASP's_error_percent": {"HSE06": 16, "r²SCAN": 58}}, "with s-like spin": {"all_electron_a_in_HSE06_MHz": -255, "VASP's_error_percent": {"HSE06": -12, "r²SCAN": -9, "PBEsol": -10}}, "VASP's_error_in_b_in_HSE06_percent": 0}}}, "about_the_shells": "No symmetry was imposed on the runs. The approximate point group has those of the crystal's operations that keep the nearby atoms within 0.07 Å (0.2 Å in a flexible network, if its bonds match), and the main spins and their couplings within 15%, in HSE06 or on a mesh if one was run. Spins and tensors are averaged over it, since the supercell and its k-point often have less symmetry than the defect. Where they split like nuclei by more than that, the group found is too low. A shell is the nuclei of one element that lie about as far from the defect's middle and whose principal values match within about 5% of the largest, by symmetry or by chance. Its values are their mean, and its place, neighbours and axis are those of one of them. Only the defect's own atoms, those with the most spin and the most strongly coupled are given, and none that lies nearly as close to the defect's image in the next cell. The values are for one frozen structure, whose spin can be gathered on fewer atoms than ESR finds. A real centre that hops or tunnels between like distortions shows their average, and one on another of the host's sites may differ.", "approximate_point_group": "C1", "shells": [{"nucleus": "⁴³Ca", "count": 1, "role": "the defect's own", "place_Å": "0.00 0.00 0.00", "from_the_nearest_atom_with_the_most_spin_Å": 2.28, "neighbours": "7 O at 2.21 to 2.42 Å", "spin_on_each_atom": {"HSE06": -0.003, "DD-PBE0": -0.003, "r²SCAN": -0.004, "PBEsol": -0.003}, "spin_in_its_sphere_in_HSE06": {"s": -0.001, "d": -0.002}, "isotropic_a_MHz": {"HSE06": 2.69, "DD-PBE0": 2.59, "r²SCAN": 2.96, "PBEsol": 2.08}, "axial_b_MHz": {"HSE06": -0.12, "DD-PBE0": -0.12, "r²SCAN": -0.1, "PBEsol": -0.11}, "principal_values_in_HSE06_MHz": [2.88, 2.74, 2.46], "axis_of_b_in_HSE06": "-0.58 0.73 0.38", "quadrupole_coupling_eQVzz/h_MHz": {"HSE06": -1.57, "DD-PBE0": -1.55, "r²SCAN": -1.48, "PBEsol": -1.33}, "η_in_HSE06": 0.52}, {"nucleus": "¹⁷O", "count": 1, "role": "the one with the most spin in HSE06", "place_Å": "1.35 -1.66 -0.79", "neighbours": "2 Zr at 2.12 to 2.22 Å and 1 Ca at 2.28 Å", "spin_on_each_atom": {"HSE06": 0.859, "DD-PBE0": 0.835, "r²SCAN": 0.759, "PBEsol": 0.571}, "spin_in_its_sphere_in_HSE06": {"s": 0.011, "p": 0.677}, "isotropic_a_MHz": {"HSE06": -40.5, "DD-PBE0": -37.2, "r²SCAN": -84.1, "PBEsol": -18.3}, "core's_part_of_a_in_HSE06_MHz": 106, "axial_b_MHz": {"HSE06": -125, "DD-PBE0": -122, "r²SCAN": -112, "PBEsol": -82.3}, "principal_values_in_HSE06_MHz": [-291, 85.3, 84.2], "axis_of_b_in_HSE06": "0.50 0.66 -0.56", "quadrupole_coupling_eQVzz/h_MHz": {"HSE06": -15.3, "DD-PBE0": -14.9, "r²SCAN": -13.5, "PBEsol": -9.51}, "η_in_HSE06": 0.12}, {"nucleus": "¹⁷O", "count": 1, "place_Å": "1.68 -0.80 -3.31", "from_the_nearest_atom_with_the_most_spin_Å": 2.68, "neighbours": "3 Zr at 2.05 to 2.22 Å", "spin_on_each_atom": {"HSE06": 0.056, "DD-PBE0": 0.062, "r²SCAN": 0.075, "PBEsol": 0.088}, "spin_in_its_sphere_in_HSE06": {"s": 0.002, "p": 0.051}, "isotropic_a_MHz": {"HSE06": -11.9, "DD-PBE0": -11.4, "r²SCAN": -15.3, "PBEsol": -7.8}, "core's_part_of_a_in_HSE06_MHz": 8.28, "axial_b_MHz": {"HSE06": -9.87, "DD-PBE0": -10.7, "r²SCAN": -12.6, "PBEsol": -13.7}, "principal_values_in_HSE06_MHz": [-31.6, -2.25, -1.8], "axis_of_b_in_HSE06": "-0.13 0.02 0.99", "quadrupole_coupling_eQVzz/h_MHz": {"HSE06": -1.49, "DD-PBE0": -1.56, "r²SCAN": -1.68, "PBEsol": -1.7}, "η_in_HSE06": 0.78}, {"nucleus": "¹⁷O", "count": 1, "place_Å": "1.76 -4.15 0.29", "from_the_nearest_atom_with_the_most_spin_Å": 2.75, "neighbours": "3 Zr at 2.04 to 2.18 Å", "spin_on_each_atom": {"HSE06": 0.051, "DD-PBE0": 0.058, "r²SCAN": 0.071, "PBEsol": 0.086}, "spin_in_its_sphere_in_HSE06": {"s": 0.002, "p": 0.047}, "isotropic_a_MHz": {"HSE06": -9.22, "DD-PBE0": -8.84, "r²SCAN": -12.7, "PBEsol": -5.88}, "core's_part_of_a_in_HSE06_MHz": 7.63, "axial_b_MHz": {"HSE06": -9.08, "DD-PBE0": -9.98, "r²SCAN": -11.9, "PBEsol": -13.4}, "principal_values_in_HSE06_MHz": [-27.4, -0.37, 0.08], "axis_of_b_in_HSE06": "-0.43 0.90 -0.06", "quadrupole_coupling_eQVzz/h_MHz": {"HSE06": -1.19, "DD-PBE0": -1.25, "r²SCAN": -1.42, "PBEsol": -1.5}, "η_in_HSE06": 0.47}, {"nucleus": "⁹¹Zr", "count": 1, "place_Å": "3.11 -2.80 -0.45", "from_the_nearest_atom_with_the_most_spin_Å": 2.12, "neighbours": "7 O at 2.04 to 2.24 Å", "spin_on_each_atom": {"HSE06": -0.015, "DD-PBE0": -0.016, "r²SCAN": -0.017, "PBEsol": -0.014}, "spin_in_its_sphere_in_HSE06": {"s": -0.003, "p": -0.001, "d": -0.013}, "isotropic_a_MHz": {"HSE06": 12.2, "DD-PBE0": 11.4, "r²SCAN": 11.5, "PBEsol": 8.56}, "axial_b_MHz": {"HSE06": 0.61, "DD-PBE0": 0.57, "r²SCAN": 0.52, "PBEsol": 0.34}, "principal_values_in_HSE06_MHz": [13.4, 12.0, 11.2], "axis_of_b_in_HSE06": "0.79 -0.60 -0.08", "quadrupole_coupling_eQVzz/h_MHz": {"HSE06": -10.1, "DD-PBE0": -10.2, "r²SCAN": -10.7, "PBEsol": -11.8}, "η_in_HSE06": 0.78}, {"nucleus": "⁹¹Zr", "count": 1, "place_Å": "0.45 -2.33 -2.71", "from_the_nearest_atom_with_the_most_spin_Å": 2.22, "neighbours": "7 O at 2.05 to 2.24 Å", "spin_on_each_atom": {"HSE06": -0.013, "DD-PBE0": -0.013, "r²SCAN": -0.014, "PBEsol": -0.011}, "spin_in_its_sphere_in_HSE06": {"s": -0.002, "p": -0.001, "d": -0.01}, "isotropic_a_MHz": {"HSE06": 9.85, "DD-PBE0": 9.1, "r²SCAN": 9.21, "PBEsol": 7.23}, "axial_b_MHz": {"HSE06": 0.54, "DD-PBE0": 0.51, "r²SCAN": 0.51, "PBEsol": 0.33}, "principal_values_in_HSE06_MHz": [10.9, 9.71, 8.91], "axis_of_b_in_HSE06": "0.33 0.55 0.77", "quadrupole_coupling_eQVzz/h_MHz": {"HSE06": -28.4, "DD-PBE0": -28.3, "r²SCAN": -28.0, "PBEsol": -27.8}, "η_in_HSE06": 0.53}, {"nucleus": "⁹¹Zr", "count": 1, "place_Å": "0.92 -0.11 -5.28", "from_the_nearest_atom_with_the_most_spin_Å": 4.77, "neighbours": "7 O at 2.05 to 2.26 Å", "spin_on_each_atom": {"HSE06": 0.001, "DD-PBE0": 0.001, "r²SCAN": 0.001, "PBEsol": 0.001}, "isotropic_a_MHz": {"HSE06": -1.24, "DD-PBE0": -1.24, "r²SCAN": -1.31, "PBEsol": -0.43}, "axial_b_MHz": {"HSE06": -0.87, "DD-PBE0": -0.94, "r²SCAN": -1.08, "PBEsol": -1.06}, "principal_values_in_HSE06_MHz": [-2.98, -0.39, -0.36], "axis_of_b_in_HSE06": "0.43 -0.41 0.80", "quadrupole_coupling_eQVzz/h_MHz": {"HSE06": -26.2, "DD-PBE0": -26.2, "r²SCAN": -26.0, "PBEsol": -25.8}, "η_in_HSE06": 0.48}, {"nucleus": "⁹¹Zr", "count": 1, "place_Å": "2.53 -4.88 2.19", "from_the_nearest_atom_with_the_most_spin_Å": 4.55, "neighbours": "7 O at 2.03 to 2.31 Å", "spin_on_each_atom": {"HSE06": 0.0, "DD-PBE0": 0.0, "r²SCAN": -0.001, "PBEsol": -0.001}, "isotropic_a_MHz": {"HSE06": -0.59, "DD-PBE0": -0.56, "r²SCAN": -0.3, "PBEsol": 0.45}, "axial_b_MHz": {"HSE06": -0.39, "DD-PBE0": -0.42, "r²SCAN": -0.47, "PBEsol": -0.44}, "principal_values_in_HSE06_MHz": [-1.36, -0.22, -0.19], "axis_of_b_in_HSE06": "0.32 -0.28 0.91", "quadrupole_coupling_eQVzz/h_MHz": {"HSE06": -24.6, "DD-PBE0": -24.6, "r²SCAN": -24.4, "PBEsol": -24.3}, "η_in_HSE06": 0.26}], "agreement_between_methods": {"about": "Each is against HSE06. The overlap is 1 − Σ|s − s′|/Σ(|s| + |s′|) over all atoms, and is 1 where their spins are the same. The counts and the mean are over the shells above that have a principal value of 5 MHz or more in HSE06, and the mean is of the changes' sizes, in the principal value whose axis lies nearest to that of HSE06's largest. DD-PBE0 has nearly HSE06's share of exact exchange in this host, so their agreement is little test.", "DD-PBE0": {"overlap_of_the_atoms'_spins": 0.98, "shells_with_the_same_sign_of_a": "5 of 5", "same_strongest_shell": true, "mean_change_in_the_largest_principal_value_percent": 5}, "r²SCAN": {"overlap_of_the_atoms'_spins": 0.9, "shells_with_the_same_sign_of_a": "5 of 5", "same_strongest_shell": true, "mean_change_in_the_largest_principal_value_percent": 16}, "PBEsol": {"overlap_of_the_atoms'_spins": 0.72, "shells_with_the_same_sign_of_a": "5 of 5", "same_strongest_shell": true, "mean_change_in_the_largest_principal_value_percent": 25}}, "host_crystal": {"space_group": "P2_1/c", "primitive_cell_Å": ["5.1534 0.0000 -0.0098", "0.0000 5.2249 0.0000", "-0.8617 0.0000 5.2606"], "supercell_matrix": [[-1, -2, -1], [1, -2, 1], [-2, 1, 1]], "nearest_image_Å": 12.5}, "run_times": ["a rough start in PBEsol or PBEsol+U, an HSE06 relaxation, and the couplings in HSE06 and then in the three other methods, in VASP (144 atoms): 6,010 s on 16 vCPUs (AMD EPYC)."]}